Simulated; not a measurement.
{"formula": "Sc6C2SeS3", "space_group": "C2/m", "property": "plasma frequency and Fermi velocity", "method": {"name": "r²SCAN", "program": "The DFT code and BoltzTraP2 26.3.1", "known_error": "In our tests on 28 metals, its plasma frequencies missed the measured ones by 13% in the median and were mostly too high, most of all in the magnets Fe and FeSn, at 1.7 and 2.6 times the measured."}, "notes": ["BoltzTraP2 interpolated the bands from 321 irreducible k-points. The sums over the Fermi surface are at 300 K, without spin–orbit coupling. The plasma frequency is Drude's, unscreened. All electrons are taken to have one mean free path λ, which isn't calculated. Correlations that make electrons heavier are left out."], "values": {"plasma_frequency_eV": 3.18, "rms_fermi_velocity_1e5_m_per_s": 4.44, "resistivity_times_mean_free_path_1e-16_ohm_m2": 22.7, "lowest_plasma_frequency_eV": 2.66, "highest_plasma_frequency_eV": 3.73, "resistivity_times_mean_free_path_along_best_axis_1e-16_ohm_m2": 17.1, "resistivity_times_mean_free_path_along_worst_axis_1e-16_ohm_m2": 32.5}, "structure": {"cell": {"a": 15.716, "b": 3.545, "c": 7.328, "beta": 103.39}, "sites": [["Sc", "4i", 0.1748, 0, 0.1305], ["Sc", "4i", 0.178, 0, 0.5637], ["Sc", "4i", 0.4781, 0, 0.7255], ["C", "4i", 0.3303, 0, 0.6615], ["Se", "2a", 0, 0, 0], ["S", "2c", 0, 0, 0.5], ["S", "4i", 0.3383, 0, 0.165]], "relaxed_in": "r²SCAN", "starting_structure": "a calculated one from the Alexandria database"}, "ground_state": {"method": "r²SCAN", "program": "dft", "energy_above_hull_meV_per_atom": 25, "magnetic_order": "none"}, "notes_on_the_results": {"notes": ["The plasma frequency is 3.73 eV along b, 3.07 at 5° from a and 2.66 at 5° from the normal to the ab plane, with a root mean square of 3.18. On their own k-mesh, these sums have 0.32 states per eV and atom at the Fermi level.", "The resistivity times λ is 17.1 × 10⁻¹⁶ Ω m² along b, 23.3 at 2° from a and 32.5 at 2° from the normal to the ab plane, with a harmonic mean of 22.7."]}, "run_times": {"this_property": ["r²SCAN single point with band energies, 3 runs (12 atoms, 270 k-points): from 13 s (bands at 113 k-points) to 21 s (bands at 320 k-points) on 16 vCPUs (AMD EPYC), summing to 50 s.", "BoltzTraP2, band interpolation and Boltzmann transport, 2 runs (12 atoms, 2 bands): 3 s (113 irreducible k-points) and 3 s (321 irreducible k-points) on 4 vCPUs (AMD EPYC).", "Together these used 14 vCPU-minutes."]}}